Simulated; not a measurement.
{"formula": "ZrPd3Zn2", "space_group": "P-3m1", "property": "Bader charges", "method": {"name": "r²SCAN, with Bader's analysis of the density", "program": "our DFT code", "known_error": "In our tests on over 100 crystals, our DFT code's and VASP's mean charges of an element differed by 0.01 e in the median, and by about 0.3 e at most, in perchlorates, where our DFT code's match a calculation with all the electrons."}, "notes": ["Sites are numbered by element in the order of the structure's list, and are given only where an element's atoms differ by 0.05 e or more.", "A Bader charge is not an oxidation state: in a salt it's usually smaller, and in an alloy it also counts how the atoms share the space.", "Our own script averages the atoms' charges, and gives any maximum of the density on a bond between two like atoms of a non-metal or metalloid to those atoms.", "Electrons between the atoms, as in an electride, count as an atom's unless the density has a maximum there."], "structure": {"cell": {"a": 4.433, "c": 10.958}, "sites": [["Zr", "2d", "1/3", "2/3", 0.1742], ["Pd", "2c", 0, 0, 0.2695], ["Pd", "2d", "1/3", "2/3", 0.4237], ["Pd", "2d", "1/3", "2/3", 0.9201], ["Zn", "1a", 0, 0, 0], ["Zn", "1b", 0, 0, 0.5], ["Zn", "2d", "1/3", "2/3", 0.6651]], "relaxed_in": "r²SCAN", "starting_structure": "a calculated one from the Alexandria database"}, "values": {"mean_charges_e": {"Zr": 1.76, "Pd": -0.8, "Zn": 0.31}, "charges_of_unlike_sites_e": {"Pd1": -0.84, "Pd2": -0.56, "Pd3": -0.98, "Zn1": 0.19, "Zn2": 0.47, "Zn3": 0.3}, "mean_basin_volumes_Å3": {"Zr": 12.8, "Pd": 18.5, "Zn": 12.4}}, "ground_state": {"method": "r²SCAN", "program": "our DFT code", "energy_above_hull_meV_per_atom": 43, "magnetic_order": "none"}, "run_times": {"this_property": ["Our DFT code, r²SCAN single point with Bader charges (12 atoms, 605 k-points): 60 s on 4 vCPUs (Intel Xeon)."]}}